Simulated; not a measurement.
{"material": "amorphous Sn₄₉Zn₃₂In₁₉ oxide", "family": "amorphous oxide semiconductors", "design": {"base": "Sn", "second": "Zn", "second_percent": 32, "third": "In", "third_percent": 19, "fourth": null, "fourth_percent": 0}, "nominal_atomic_percent": {"In": 7.35, "O": 61.32, "Sn": 18.96, "Zn": 12.38}, "method": "One cell of this glass, which learned potentials quenched from the melt and DFT then relaxed. One cell's values scatter about the glass's. Springs kept the hot anions from pairing. So fast a quench leaves more disorder than a real glass has, and the composition may really crystallise or unmix. VASP then calculated the cells in r²SCAN+rVV10 at one k-point, without spin. A cell counts as relaxed if no force is over 0.15 eV/Å. A learned potential proposes how the ions follow a strain or a field, and directions in which it slides are pinned. That can leave one cell's modulus a fifth too high. The moduli are Voigt's averages, an upper bound. Neighbours are counted within 1.32 times the cation's usual distance to its three nearest anions, and their means are over the cations. The mean bond length averages each kind of bond's median. The formation energy is from the elements' crystals and molecules, whose runs had their own cutoff and k-meshes, with no correction. The electrons' responses are plain r²SCAN's. ε∞ is from our DFT code, by perturbation theory on a 3×3×3 mesh, with the cells as VASP had relaxed them. The ions' part of κ is VASP's, with Born charges from a finite field at one k-point. The spectrum is VASP's, of independent electrons on a 3×3×3 mesh, with the empty bands raised by HSE06's shift. Tauc's line is fitted where α is 30,000 to 200,000 per cm, and no gap is given where it ends well below the cells' lowest transitions. The index is at 633 nm, from our DFT code's ε∞, with that spectrum's dispersion.", "check_against_measurements": {"summary": "Against measurements on dense films and bulk glasses of oxides and oxynitrides, this method's mean error, and its root-mean-square error in a change, were: density 1% low and 5% (45 cases); Young's modulus 18% low and 21% (29 cases); index 1% high and 3% (34 cases); dielectric constant κ 3% low and 37% (76 cases); Tauc gap 13% low and 23% (31 cases, and 1 with no value). Over amorphous materials of all sorts, they were 1% high and 2% for 50 bond lengths, and 1% high and 13% for 53 coordination numbers. No formation energy or thermal conductivity was compared. Those cases had ε∞ from VASP's finite field at one k-point, so the index and κ with our DFT code's ε∞ haven't been compared with measurements.", "properties": {"density": {"bar": "met", "least_change_taken_as_resolved": "12%"}, "Young's modulus": {"bar": "missed, with an error in a change of 21% (23% among films), against a bar of 11% and 64% for predicting no change", "least_change_taken_as_resolved": "26%"}, "refractive index": {"bar": "missed, with an error in a change of 4.1% among films, against a bar of 3.5% and 19% for predicting no change", "least_change_taken_as_resolved": "7%"}, "dielectric constant κ": {"bar": "missed, with an error in a change of 37% (45% among films), against a bar of 15% and 90% for predicting no change", "least_change_taken_as_resolved": "57%"}, "mean bond length": {"bar": "missed, with an error in a change of 2.7% among films, against a bar of 2% and 22% for predicting no change", "least_change_taken_as_resolved": "4%"}, "mean coordination number": {"bar": "missed, with an error in a change of 13% (15% among films), against a bar of 10% and 69% for predicting no change", "least_change_taken_as_resolved": "17%"}}}, "atoms_in_the_cell": {"In": 8, "O": 62, "Sn": 19, "Zn": 12}, "density_g_per_cm3": 6.502, "youngs_modulus_gpa": 124.082, "mean_coordination": 5.462, "mean_bond_length_angstrom": 2.08, "formation_energy_ev_per_atom": -1.74, "static_dielectric_constant": 15.379, "refractive_index": 2.14, "bulk_modulus_gpa": 121.024, "shear_modulus_gpa": 46.678, "electronic_dielectric_constant": 4.334, "hse06_gap_between_levels_at_gamma_ev": 2.372, "failures": [], "structure_from_the_learned_potential": {"cubic_cell_side_angstrom": 10.817, "positions_angstrom": {"In": [[8.345, 7.386, 0.198], [3.132, 4.499, 6.994], [8.757, 1.827, 2.978], [3.325, 0.885, 5.589], [6.183, 2.852, 7.03], [9.29, 8.122, 6.75], [2.698, 2.381, 2.545], [1.688, 1.062, 8.403]], "O": [[9.517, 5.743, 4.555], [1.825, 0.572, 1.759], [3.957, 4.011, 2.807], [4.999, 4.07, 5.747], [2.702, 10.458, 7.229], [1.929, 4.792, 8.676], [9.736, 6.834, 1.649], [4.053, 6.837, 2.207], [10.005, 3.573, 7.076], [0.86, 3.093, 1.488], [7.4, 10.747, 2.015], [5.695, 4.098, 0.411], [5.029, 8.961, 8.125], [9.402, 9.518, 0.602], [2.522, 9.751, 4.704], [1.448, 4.576, 5.617], [4.189, 1.402, 3.828], [2.081, 5.616, 0.551], [7.405, 7.507, 5.85], [5.174, 1.002, 6.761], [10.061, 0.173, 3.268], [6.91, 5.187, 4.282], [9.932, 3.029, 4.346], [1.631, 1.679, 4.36], [10.344, 4.862, 10.142], [2.458, 2.443, 6.886], [3.827, 8.877, 0.002], [6.759, 2.212, 3.394], [3.571, 0.959, 9.592], [4.641, 6.423, 10.402], [6.606, 10.428, 4.572], [1.723, 8.529, 2.427], [7.493, 4.641, 6.962], [6.833, 9.052, 10.582], [0.073, 1.109, 6.931], [8.896, 8.09, 9.114], [7.85, 5.437, 10.042], [6.772, 6.734, 8.206], [7.93, 1.8, 6.632], [5.196, 3.456, 8.746], [4.603, 5.832, 7.62], [9.085, 1.723, 0.852], [10.187, 6.309, 7.463], [8.222, 8.112, 3.414], [1.005, 5.715, 3.001], [0.478, 2.256, 9.602], [1.203, 10.57, 10.132], [2.313, 7.595, 7.93], [3.206, 3.28, 0.228], [0.101, 9.255, 7.686], [2.407, 7.14, 5.202], [6.881, 6.766, 1.565], [0.051, 8.162, 5.346], [9.228, 0.205, 9.302], [4.553, 0.967, 1.234], [4.983, 7.389, 4.89], [8.769, 4.216, 2.144], [8.391, 3.115, 9.184], [6.432, 1.054, 9.874], [5.016, 9.229, 2.879], [7.908, 9.696, 7.255], [0.62, 7.69, 10.329]], "Sn": [[6.904, 8.66, 8.598], [2.998, 10.554, 0.388], [5.899, 5.289, 9.376], [0.606, 6.253, 4.885], [4.967, 2.311, 10.471], [9.365, 1.795, 8.061], [0.602, 2.719, 5.761], [6.051, 5.991, 6.157], [7.898, 0.14, 0.077], [1.323, 3.95, 10.389], [5.704, 0.503, 2.936], [0.913, 7.013, 1.398], [1.731, 8.803, 6.476], [6.513, 8.494, 4.295], [10.478, 9.334, 9.638], [3.996, 5.136, 1.152], [8.226, 6.05, 2.947], [3.353, 8.045, 3.641], [9.119, 4.917, 8.444]], "Zn": [[1.096, 10.579, 3.504], [0.953, 6.494, 8.735], [8.691, 4.189, 5.435], [8.737, 3.755, 0.252], [4.537, 10.745, 8.253], [3.788, 7.741, 9.107], [5.303, 8.009, 1.069], [5.589, 3.737, 3.823], [9.11, 9.54, 2.57], [6.961, 0.188, 6.306], [0.199, 1.31, 0.621], [10.646, 4.166, 2.736]]}}, "structure_relaxed_by_dft": {"cubic_cell_side_angstrom": 10.813, "positions_angstrom": {"In": [[8.343, 7.377, 0.188], [3.136, 4.499, 6.996], [8.76, 1.821, 2.989], [3.336, 0.893, 5.588], [6.183, 2.85, 7.038], [9.293, 8.13, 6.728], [2.686, 2.384, 2.55], [1.692, 1.059, 8.401]], "O": [[9.503, 5.738, 4.561], [1.827, 0.575, 1.761], [3.942, 4.016, 2.813], [4.991, 4.062, 5.751], [2.709, 10.454, 7.222], [1.944, 4.791, 8.68], [9.726, 6.838, 1.65], [4.056, 6.831, 2.217], [10.014, 3.578, 7.083], [0.851, 3.093, 1.483], [7.389, 10.725, 2.01], [5.696, 4.08, 0.424], [5.036, 8.948, 8.098], [9.402, 9.516, 0.598], [2.533, 9.751, 4.696], [1.45, 4.576, 5.62], [4.192, 1.414, 3.826], [2.074, 5.609, 0.564], [7.388, 7.521, 5.865], [5.178, 1.008, 6.766], [10.043, 0.158, 3.306], [6.887, 5.201, 4.28], [9.932, 3.022, 4.347], [1.634, 1.683, 4.359], [10.346, 4.879, 10.124], [2.46, 2.446, 6.89], [3.837, 8.868, 10.796], [6.76, 2.209, 3.388], [3.567, 0.953, 9.597], [4.64, 6.41, 10.399], [6.578, 10.42, 4.575], [1.734, 8.538, 2.407], [7.483, 4.642, 6.966], [6.838, 9.052, 10.559], [0.076, 1.105, 6.925], [8.908, 8.077, 9.098], [7.851, 5.428, 10.05], [6.773, 6.725, 8.218], [7.94, 1.812, 6.621], [5.183, 3.452, 8.749], [4.6, 5.84, 7.62], [9.077, 1.718, 0.863], [10.187, 6.31, 7.436], [8.216, 8.101, 3.421], [0.995, 5.728, 3.006], [0.47, 2.256, 9.592], [1.206, 10.562, 10.127], [2.313, 7.587, 7.914], [3.202, 3.278, 0.228], [0.11, 9.261, 7.673], [2.405, 7.135, 5.196], [6.875, 6.76, 1.559], [0.051, 8.17, 5.326], [9.221, 0.206, 9.298], [4.561, 0.957, 1.232], [4.967, 7.406, 4.907], [8.762, 4.212, 2.15], [8.384, 3.118, 9.181], [6.433, 1.064, 9.872], [5.002, 9.232, 2.868], [7.923, 9.706, 7.25], [0.625, 7.69, 10.325]], "Sn": [[6.911, 8.653, 8.577], [2.994, 10.533, 0.395], [5.905, 5.276, 9.381], [0.598, 6.248, 4.896], [4.956, 2.303, 10.471], [9.369, 1.799, 8.063], [0.608, 2.72, 5.764], [6.041, 5.994, 6.151], [7.895, 0.139, 0.076], [1.32, 3.947, 10.384], [5.699, 0.503, 2.933], [0.907, 7.013, 1.397], [1.738, 8.803, 6.467], [6.504, 8.489, 4.288], [10.48, 9.331, 9.628], [3.992, 5.134, 1.154], [8.22, 6.042, 2.946], [3.353, 8.049, 3.639], [9.115, 4.927, 8.436]], "Zn": [[1.09, 10.574, 3.501], [0.951, 6.487, 8.737], [8.682, 4.175, 5.437], [8.723, 3.751, 0.259], [4.541, 10.733, 8.255], [3.8, 7.716, 9.075], [5.303, 8.009, 1.062], [5.574, 3.722, 3.831], [9.106, 9.527, 2.559], [6.968, 0.196, 6.3], [0.196, 1.308, 0.618], [10.646, 4.164, 2.741]]}}, "run_times": ["r²SCAN response to a field in our DFT code, 4 runs (98 to 103 atoms): 27 to 36 s each on one H100."]}